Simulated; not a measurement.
{"property": "adsorption energy", "adsorbate": "OH", "adsorbate_name": "hydroxyl radical", "adsorbate_formula": "HO", "surface": "W(110), with half a layer of O in threefold hollows (2×1)", "series": ["Adsorption of OHx on W(110), with half a layer of O in threefold hollows (2×1), changing the number of H", "Adsorption of the radicals CH3, NH2, OH and F on W(110), with half a layer of O in threefold hollows (2×1), changing the element", "Adsorption of OH on metals with adsorbed O, changing the metal, with its usual cover of O"], "definition": "The energy of the slab with one adsorbate, less those of the relaxed clean slab and the free adsorbate, so that a negative one means binding. It has no zero-point, thermal or spin–orbit term.", "method": "Plane-wave PAW DFT, with a dipole correction and Gaussian smearing of 0.2 eV, extrapolated to none. r²SCAN+rVV10 relaxed the slabs at a cutoff of 570 eV with a Γ-centred 3×3 mesh. rev-vdW-DF2, vdW-DF2 and RPBE each relaxed the lowest structure and its references again, with no search of its own (so a looser form may be lower in it) and with the slab scaled to its own lattice, at 510 eV (570 for vdW-DF2). The free adsorbate is in a box, at Γ with 0.01 eV of smearing. The DFT code's cutoffs are the middle of a smooth edge, and its single points have its search for lower electronic states. The slab's runs have no spin, and that with the adsorbate was tested for a magnetic state.", "slab": "The slab was cut from the bulk crystal, with 4 atomic layers. The lowest 2 are held at the bulk's places. Its cell has 64 W and 8 O, and one adsorbate on one side, which is 0.88 per nm².", "search": "The learned potential PET-MAD with D3 and another learned potential proposed poses from 208 starts and 24 further moves. DFT took a few steps in 10 trials, and went on to relax 3. The search was for the whole molecule, and didn't look for its reactions, whose products may lie much lower. Starts were put in contact, so a barrier may lie between the gas and a structure here.", "known_errors": "This sort of face wasn't checked against measurements. On others r²SCAN+rVV10 mostly bound small adsorbates too strongly, with mean errors of 23% for atoms, radicals and CO on bare metals, 31% for other molecules there and 41% on bare conducting compounds. Against the RPA on its own structures, on Cu, Ru, Mo and TiN, r²SCAN+rVV10 bound molecules more strongly by 0.42 eV on average (44%, in 38 cases), and atoms and radicals by 0.45 eV (12%, in 17). rev-vdW-DF2 did so by 21% and 13%. In 70 random cases, two searches that were at least as thorough as this one differed by over 0.05 eV in five (by up to 1.2 eV, or about 50%), and in a sixth only one of them found a minimum with the molecule whole. So a lower structure is missed in a few per cent or more. In 25 cases, 1.3 to 2 times the area moved the energy by 0.02 eV on average (1%), and 0.19 at most. On ten metallic faces two more held layers moved CO's and O's energies by 0.06 eV on average (2%), and by 0.13 at most.", "adsorption_energy_eV": {"r²SCAN+rVV10": -4.27, "rev-vdW-DF2": -4.27, "vdW-DF2": -3.75, "RPBE": -3.58}, "agreement": "The 4 functionals agree on the sign. They span 0.69 eV, or 16% of r²SCAN+rVV10's value.", "in_r²SCAN+rVV10": {"geometry": {"about": "A bond here is a distance within 0.4 Å of the sum of two covalent radii, or 0.3 Å with H.", "binding": "Its O is bonded to 3 W of the surface, in a hollow with no atom of the next layer beneath it.", "bonds_to_the_surface": {"adsorbate O to surface W (which had 1 O among its neighbours)": {"ang": [2.1, 2.25], "bond_index_ICOBI": [0.4, 0.27]}, "adsorbate O to surface W (which had 2 O among its neighbours)": {"ang": [2.29], "bond_index_ICOBI": [0.23]}}, "height_of_its_lowest_O_over_the_outermost_O_ang": 0.26, "its_most_changed_bonds_free_and_adsorbed_ang": {"O–H": [[0.973, 0.969]]}, "largest_move_in_the_slab_but_for_H_ang": {"W": 0.07}, "shortest_distance_to_its_periodic_images_ang": 10.73}, "parts_of_the_energy_eV": {"straining_the_slab": 0.14, "straining_the_adsorbate": 0.01, "joining_the_two_in_those_shapes": -4.42}, "rVV10's_term_within_the_whole_eV": -0.17, "bader_charges_e": {"net_on_the_adsorbate's_atoms": -0.62, "at_its_closest_bonds_before_and_after": {"surface W (which had 1 O among its neighbours)": [0.38, 0.66], "adsorbate O": [-0.56, -1.24], "surface W (which had 2 O among its neighbours)": [0.65, 0.82]}}, "dipole_of_the_free_adsorbate_debye": 1.64, "work_function_clean_and_covered_eV": [5.13, 4.79], "d_band_centre_of_the_clean_site_from_the_fermi_level_eV": {"W": -0.18}, "moments_muB": {"free_adsorbate": 1.0, "clean_slab": 0.0, "slab_with_the_adsorbate": 0.0, "of_which_on_the_adsorbate_by_hirshfeld": 0.0}, "vibrations": {"about": "Harmonic and unscaled. The slab is fixed. Modes against the surface are rough, and those under 100 cm⁻¹ aren't listed.", "free_per_cm": [3716], "adsorbed_per_cm": [3686, 675, 612, 468, 308, 186], "change_of_zero_point_energy_on_adsorption_eV": 0.14}, "other_relaxed_structures": [{"binding": "Its O is bonded to 2 W of the surface.", "closest_bonds": ["adsorbate O to surface W (which had 1 O among its neighbours), 2.07 Å", "adsorbate O to surface W (which had 2 O among its neighbours), 2.16 Å"], "energy_from_the_same_zero_eV": -4.06}], "structure": {"about": "In Å, from the slab's nearest atom, with z along the outward normal.", "cell_ang": [[10.951, 0.0, 0.0], [-3.65, 10.325, 0.0], [0.0, 0.0, 25.0]], "adsorbate": ["O -1.19 0.95 1.45", "H -0.93 0.93 2.38"], "nearest_atoms_of_the_slab": ["W 0.00 0.00 0.00", "W -0.99 2.68 0.02", "W -2.69 -0.04 0.04", "O 1.44 0.87 1.19", "O -4.08 0.92 1.18", "O 0.52 3.48 1.20", "W -3.62 2.57 0.01", "O -3.14 -1.71 1.20", "W -1.77 1.28 -2.20", "W 1.89 2.53 0.03", "W -1.75 -2.62 0.03"]}}, "as_the_other_functionals_relaxed_it": {"rev-vdW-DF2": {"lattice_longer_by_percent": 0.3, "bond_from_its_O_to_W_ang": 2.11}, "vdW-DF2": {"lattice_longer_by_percent": 2.7, "bond_from_its_O_to_W_ang": 2.18}, "RPBE": {"lattice_longer_by_percent": 1.1, "bond_from_its_O_to_W_ang": 2.13}}, "orbital_levels_from_the_vacuum_eV": {"about": "An empty level within 1.2 eV of the vacuum is left out.", "r²SCAN+rVV10": {"free_adsorbate": {"highest_filled": -7.69, "lowest_empty": -5.34}}}, "runs_below": "They are those on the slab with its adsorbate, and any that ran out of memory. The references' had like inputs, and are left out with their warnings. The first steps were stopped after six on purpose, which the DFT code can call a failure.", "run_times": ["relaxations with a learned potential, and not DFT (74 atoms): 13 s on one shared H100.", "search for poses with the learned potential PET-MAD-S 1.6.0 and D3 (74 atoms): 277 s on 16 vCPUs (Intel Xeon).", "r²SCAN+rVV10 first steps from several poses in the DFT code, 2 runs (74 atoms): 804 to 1,705 s each on 16 vCPUs (AMD EPYC).", "r²SCAN+rVV10 first steps from several poses in the DFT code (74 atoms): 571 s on 8 vCPUs (AMD EPYC).", "r²SCAN+rVV10 relaxation, 2 runs (74 atoms): 260 to 284 s each on 8 vCPUs (AMD EPYC).", "r²SCAN+rVV10 forces at displaced structures, for vibrations, in the DFT code (74 atoms): 1,008 s on 8 vCPUs (AMD EPYC).", "r²SCAN+rVV10 single point (74 atoms): 785 s on 16 vCPUs (AMD EPYC).", "r²SCAN+rVV10 single point (74 atoms): 284 s on 8 vCPUs (AMD EPYC).", "run in the DFT code that needed more memory: 485 s on 8 vCPUs (AMD EPYC).", "rev-vdW-DF2 relaxation (74 atoms): 173 s on 8 vCPUs (AMD EPYC).", "rev-vdW-DF2 single point (74 atoms): 176 s on 8 vCPUs (AMD EPYC).", "vdW-DF2 relaxation (74 atoms): 1,028 s on 8 vCPUs (Intel Xeon).", "vdW-DF2 single point (74 atoms): 106 s on 8 vCPUs (AMD EPYC).", "RPBE relaxation (74 atoms): 144 s on 8 vCPUs (AMD EPYC).", "RPBE single point (74 atoms): 294 s on 8 vCPUs (Intel Xeon)."]}